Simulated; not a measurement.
{"material": "amorphous Ca₀.₇Si₀.₃O₁.₃ on GaN", "family": "amorphous insulators on GaN and silicon carbide", "design": {"channel": "GaN", "host": "Ca", "guest": "Si", "share": 0.3, "nitrogen": 0}, "what": "one periodic stack of amorphous Ca₀.₇Si₀.₃O₁.₃ and GaN(0001), with two interfaces", "formula": "Ca35Ga120H18N120O74Si15", "method": "Quenched from the melt with the learned potential PET-MAD, and partly relaxed in r²SCAN with the channel's inner planes held. The barriers use this stack's line-up, HSE06 edges for the channel, and dielectric-dependent PBE0 edges for the vibrating glass. The channel is two mirrored halves, whose backs are capped with hydrogen and face each other across a gap.", "check_against_measurements": {"summary": "Barriers for holes were compared with 18 photoemission values from three groups, mostly of simple oxides on GaN. A change of insulator within one group's values was 0.63 eV off, against 1.03 eV for predicting no change, but among the metal oxides alone it was hardly better than predicting no change. Barriers for electrons failed the same check (1.6 eV off, no better than no change), and oxynitrides, the interface's own dipole and the other properties are unchecked.", "properties": {"barrier for holes": {"bar": "missed, with an error in a change of 0.63 eV, where 0.5 was allowed and predicting no change gives 1.03", "least_change_taken_as_resolved": "0.65 eV"}}, "failed": {"barrier for electrons": "an error in a change of 1.63 eV, against a bar of 0.50 and 1.60 for predicting no change"}}, "known_limit": "Against 12 measured cases on GaN and SiC, ten of this method's conduction edges were within about 0.8 eV, as often high as low. MgO's was about 3 eV too low, and that of an oxide of Al and Ti 1.5 eV too high. So a change in the barrier for electrons between insulators was no better than predicting none.", "caveats": ["By our own rule, a cell is partly crystallised if its cations' strongest Bragg peak is over half a perfect crystal's. Glassy ones have 0.15 to 0.4 of it, and some lie between.", "The hybrid's gaps of these glasses can miss those of real films by about 2 eV either way. Silica's is 9.9 eV against a measured 8.9 (Afanas'ev and Stesmans, 2000), and MgO's barriers on GaN are 2.3 eV for holes and 0.1 for electrons, against a measured 1.2 and 2.8 (Supardan and colleagues, 2019)."], "quench_ps": 14.4, "partly_crystallised": false, "strongest_bragg_peak_of_the_cations": 0.166, "barriers_ev": {"electrons": 2.299, "holes": 0.885}, "r2scan_gap_at_one_k_point_ev": 1.721, "largest_force_left_ev_angstrom": 0.085, "structure_from_learned_potential": {"lattice_angstrom": [[9.567, 5.524, 0.0], [-9.567, 5.524, 0.0], [0.0, 0.0, 48.582]], "sites_fractional": [["Ga", 0.9947, 0.4956, 0.5809], ["Ga", 0.1654, 0.8318, 0.58], ["Ga", 0.0046, 0.9984, 0.5768], ["Ga", 0.1697, 0.3395, 0.5782], ["Ga", 0.3328, 0.6685, 0.5771], ["Ga", 0.3319, 0.1638, 0.5666], ["Ga", 0.508, 0.5153, 0.5786], ["Ga", 0.6661, 0.8352, 0.575], ["Ga", 0.505, 0.0012, 0.5766], ["Ga", 0.6648, 0.3305, 0.5817], ["Ga", 0.8379, 0.6684, 0.5772], ["Ga", 0.8401, 0.1618, 0.5799], ["N", 0.1629, 0.6632, 0.5656], ["N", 0.3354, 0.9976, 0.564], ["N", 0.1679, 0.1711, 0.563], ["N", 0.3378, 0.5047, 0.5643], ["N", 0.4985, 0.8338, 0.5629], ["N", 0.5002, 0.3362, 0.5657], ["N", 0.6719, 0.6711, 0.5635], ["N", 0.8362, 0.998, 0.5636], ["N", 0.6718, 0.1689, 0.566], ["N", 0.8289, 0.4948, 0.5656], ["N", 0.0048, 0.8322, 0.5633], ["N", 0.0011, 0.3337, 0.5652], ["Ga", 0.1651, 0.6652, 0.5252], ["Ga", 0.333, 0.9957, 0.523], ["Ga", 0.1635, 0.1674, 0.5227], ["Ga", 0.3339, 0.5006, 0.5243], ["Ga", 0.4995, 0.8327, 0.5233], ["Ga", 0.5043, 0.3376, 0.5239], ["Ga", 0.6679, 0.6675, 0.5238], ["Ga", 0.8336, 0.0004, 0.524], ["Ga", 0.6686, 0.168, 0.5252], ["Ga", 0.8335, 0.499, 0.5252], ["Ga", 0.0007, 0.8328, 0.5241], ["Ga", 0.9996, 0.3338, 0.5251], ["N", 0.0, 0.5, 0.5109], ["N", 0.1667, 0.8333, 0.5109], ["N", 0.0, 0.0, 0.5109], ["N", 0.1667, 0.3333, 0.5109], ["N", 0.3333, 0.6667, 0.5109], ["N", 0.3333, 0.1667, 0.5109], ["N", 0.5, 0.5, 0.5109], ["N", 0.6667, 0.8333, 0.5109], ["N", 0.5, 0.0, 0.5109], ["N", 0.6667, 0.3333, 0.5109], ["N", 0.8333, 0.6667, 0.5109], ["N", 0.8333, 0.1667, 0.5109], ["Ga", 0.0, 0.5, 0.4706], ["Ga", 0.1667, 0.8333, 0.4706], ["Ga", 0.0, 0.0, 0.4706], ["Ga", 0.1667, 0.3333, 0.4706], ["Ga", 0.3333, 0.6667, 0.4706], ["Ga", 0.3333, 0.1667, 0.4706], ["Ga", 0.5, 0.5, 0.4706], ["Ga", 0.6667, 0.8333, 0.4706], ["Ga", 0.5, 0.0, 0.4706], ["Ga", 0.6667, 0.3333, 0.4706], ["Ga", 0.8333, 0.6667, 0.4706], ["Ga", 0.8333, 0.1667, 0.4706], ["N", 0.1667, 0.6667, 0.4574], ["N", 0.3333, 1.0, 0.4574], ["N", 0.1667, 0.1667, 0.4574], ["N", 0.3333, 0.5, 0.4574], ["N", 0.5, 0.8333, 0.4574], ["N", 0.5, 0.3333, 0.4574], ["N", 0.6667, 0.6667, 0.4574], ["N", 0.8333, 1.0, 0.4574], ["N", 0.6667, 0.1667, 0.4574], ["N", 0.8333, 0.5, 0.4574], ["N", 0.0, 0.8333, 0.4574], ["N", 1.0, 0.3333, 0.4574], ["Ga", 0.1667, 0.6667, 0.4172], ["Ga", 0.3333, 1.0, 0.4172], ["Ga", 0.1667, 0.1667, 0.4172], ["Ga", 0.3333, 0.5, 0.4172], ["Ga", 0.5, 0.8333, 0.4172], ["Ga", 0.5, 0.3333, 0.4172], ["Ga", 0.6667, 0.6667, 0.4172], ["Ga", 0.8333, 1.0, 0.4172], ["Ga", 0.6667, 0.1667, 0.4172], ["Ga", 0.8333, 0.5, 0.4172], ["Ga", 0.0, 0.8333, 0.4172], ["Ga", 1.0, 0.3333, 0.4172], ["N", 0.0, 0.5, 0.404], ["N", 0.1667, 0.8333, 0.404], ["N", 0.0, 0.0, 0.404], ["N", 0.1667, 0.3333, 0.404], ["N", 0.3333, 0.6667, 0.404], ["N", 0.3333, 0.1667, 0.404], ["N", 0.5, 0.5, 0.404], ["N", 0.6667, 0.8333, 0.404], ["N", 0.5, 0.0, 0.404], ["N", 0.6667, 0.3333, 0.404], ["N", 0.8333, 0.6667, 0.404], ["N", 0.8333, 0.1667, 0.404], ["Ga", 0.0, 0.5, 0.3637], ["Ga", 0.1667, 0.8333, 0.3637], ["Ga", 0.0, 0.0, 0.3637], ["Ga", 0.1667, 0.3333, 0.3637], ["Ga", 0.3333, 0.6667, 0.3637], ["Ga", 0.3333, 0.1667, 0.3637], ["Ga", 0.5, 0.5, 0.3637], ["Ga", 0.6667, 0.8333, 0.3637], ["Ga", 0.5, 0.0, 0.3637], ["Ga", 0.6667, 0.3333, 0.3637], ["Ga", 0.8333, 0.6667, 0.3637], ["Ga", 0.8333, 0.1667, 0.3637], ["N", 0.1667, 0.6667, 0.3505], ["N", 0.3333, 1.0, 0.3505], ["N", 0.1667, 0.1667, 0.3505], ["N", 0.3333, 0.5, 0.3505], ["N", 0.5, 0.8333, 0.3505], ["N", 0.5, 0.3333, 0.3505], ["N", 0.6667, 0.6667, 0.3505], ["N", 0.8333, 1.0, 0.3505], ["N", 0.6667, 0.1667, 0.3505], ["N", 0.8333, 0.5, 0.3505], ["N", 0.0, 0.8333, 0.3505], ["N", 1.0, 0.3333, 0.3505], ["H", 0.3333, 1.0, 0.3295], ["H", 0.1667, 0.1667, 0.3295], ["H", 0.3333, 0.5, 0.3295], ["H", 0.5, 0.8333, 0.3295], ["H", 0.6667, 0.6667, 0.3295], ["H", 0.6667, 0.1667, 0.3295], ["H", 0.8333, 0.5, 0.3295], ["H", 0.0, 0.8333, 0.3295], ["H", 1.0, 0.3333, 0.3295], ["Ga", 0.0059, 0.5038, 0.9991], ["Ga", 0.1641, 0.833, 0.0032], ["Ga", 0.996, 0.9966, 0.0001], ["Ga", 0.1668, 0.3318, 0.9958], ["Ga", 0.3324, 0.6687, 0.0011], ["Ga", 0.3366, 0.165, 0.0012], ["Ga", 0.498, 0.498, 0.0021], ["Ga", 0.6667, 0.8339, 0.0002], ["Ga", 0.5008, 0.9973, 0.0033], ["Ga", 0.6665, 0.3299, 0.0023], ["Ga", 0.8269, 0.658, 0.998], ["Ga", 0.8357, 0.1655, 0.9993], ["N", 0.1657, 0.6663, 0.0149], ["N", 0.3328, 0.9981, 0.0148], ["N", 0.1668, 0.164, 0.0117], ["N", 0.3304, 0.499, 0.0124], ["N", 0.5015, 0.8311, 0.0141], ["N", 0.5006, 0.331, 0.0147], ["N", 0.6666, 0.6672, 0.0129], ["N", 0.8332, 0.9999, 0.0138], ["N", 0.6716, 0.167, 0.014], ["N", 0.8357, 0.4971, 0.0126], ["N", 0.9916, 0.8277, 0.0127], ["N", 0.0017, 0.3342, 0.0115], ["Ga", 0.1663, 0.6659, 0.0542], ["Ga", 0.3332, 0.0001, 0.0544], ["Ga", 0.1665, 0.1669, 0.0526], ["Ga", 0.332, 0.4992, 0.053], ["Ga", 0.5004, 0.8324, 0.054], ["Ga", 0.5, 0.3328, 0.0543], ["Ga", 0.6675, 0.6674, 0.0532], ["Ga", 0.8333, 0.0002, 0.0536], ["Ga", 0.6685, 0.1673, 0.054], ["Ga", 0.8347, 0.5004, 0.0532], ["Ga", 0.9978, 0.8324, 0.0533], ["Ga", 0.0007, 0.3337, 0.0524], ["N", 0.0, 0.5, 0.0666], ["N", 0.1667, 0.8333, 0.0666], ["N", 0.0, 0.0, 0.0666], ["N", 0.1667, 0.3333, 0.0666], ["N", 0.3333, 0.6667, 0.0666], ["N", 0.3333, 0.1667, 0.0666], ["N", 0.5, 0.5, 0.0666], ["N", 0.6667, 0.8333, 0.0666], ["N", 0.5, 0.0, 0.0666], ["N", 0.6667, 0.3333, 0.0666], ["N", 0.8333, 0.6667, 0.0666], ["N", 0.8333, 0.1667, 0.0666], ["Ga", 0.0, 0.5, 0.1069], ["Ga", 0.1667, 0.8333, 0.1069], ["Ga", 0.0, 0.0, 0.1069], ["Ga", 0.1667, 0.3333, 0.1069], ["Ga", 0.3333, 0.6667, 0.1069], ["Ga", 0.3333, 0.1667, 0.1069], ["Ga", 0.5, 0.5, 0.1069], ["Ga", 0.6667, 0.8333, 0.1069], ["Ga", 0.5, 0.0, 0.1069], ["Ga", 0.6667, 0.3333, 0.1069], ["Ga", 0.8333, 0.6667, 0.1069], ["Ga", 0.8333, 0.1667, 0.1069], ["N", 0.1667, 0.6667, 0.1201], ["N", 0.3333, 1.0, 0.1201], ["N", 0.1667, 0.1667, 0.1201], ["N", 0.3333, 0.5, 0.1201], ["N", 0.5, 0.8333, 0.1201], ["N", 0.5, 0.3333, 0.1201], ["N", 0.6667, 0.6667, 0.1201], ["N", 0.8333, 1.0, 0.1201], ["N", 0.6667, 0.1667, 0.1201], ["N", 0.8333, 0.5, 0.1201], ["N", 0.0, 0.8333, 0.1201], ["N", 1.0, 0.3333, 0.1201], ["Ga", 0.1667, 0.6667, 0.1604], ["Ga", 0.3333, 1.0, 0.1604], ["Ga", 0.1667, 0.1667, 0.1604], ["Ga", 0.3333, 0.5, 0.1604], ["Ga", 0.5, 0.8333, 0.1604], ["Ga", 0.5, 0.3333, 0.1604], ["Ga", 0.6667, 0.6667, 0.1604], ["Ga", 0.8333, 1.0, 0.1604], ["Ga", 0.6667, 0.1667, 0.1604], ["Ga", 0.8333, 0.5, 0.1604], ["Ga", 0.0, 0.8333, 0.1604], ["Ga", 1.0, 0.3333, 0.1604], ["N", 0.0, 0.5, 0.1736], ["N", 0.1667, 0.8333, 0.1736], ["N", 0.0, 0.0, 0.1736], ["N", 0.1667, 0.3333, 0.1736], ["N", 0.3333, 0.6667, 0.1736], ["N", 0.3333, 0.1667, 0.1736], ["N", 0.5, 0.5, 0.1736], ["N", 0.6667, 0.8333, 0.1736], ["N", 0.5, 0.0, 0.1736], ["N", 0.6667, 0.3333, 0.1736], ["N", 0.8333, 0.6667, 0.1736], ["N", 0.8333, 0.1667, 0.1736], ["Ga", 0.0, 0.5, 0.2138], ["Ga", 0.1667, 0.8333, 0.2138], ["Ga", 0.0, 0.0, 0.2138], ["Ga", 0.1667, 0.3333, 0.2138], ["Ga", 0.3333, 0.6667, 0.2138], ["Ga", 0.3333, 0.1667, 0.2138], ["Ga", 0.5, 0.5, 0.2138], ["Ga", 0.6667, 0.8333, 0.2138], ["Ga", 0.5, 0.0, 0.2138], ["Ga", 0.6667, 0.3333, 0.2138], ["Ga", 0.8333, 0.6667, 0.2138], ["Ga", 0.8333, 0.1667, 0.2138], ["N", 0.1667, 0.6667, 0.227], ["N", 0.3333, 1.0, 0.227], ["N", 0.1667, 0.1667, 0.227], ["N", 0.3333, 0.5, 0.227], ["N", 0.5, 0.8333, 0.227], ["N", 0.5, 0.3333, 0.227], ["N", 0.6667, 0.6667, 0.227], ["N", 0.8333, 1.0, 0.227], ["N", 0.6667, 0.1667, 0.227], ["N", 0.8333, 0.5, 0.227], ["N", 0.0, 0.8333, 0.227], ["N", 1.0, 0.3333, 0.227], ["H", 0.3333, 1.0, 0.248], ["H", 0.1667, 0.1667, 0.248], ["H", 0.3333, 0.5, 0.248], ["H", 0.5, 0.8333, 0.248], ["H", 0.6667, 0.6667, 0.248], ["H", 0.6667, 0.1667, 0.248], ["H", 0.8333, 0.5, 0.248], ["H", 0.0, 0.8333, 0.248], ["H", 1.0, 0.3333, 0.248], ["O", 0.3378, 0.2783, 0.7726], ["Ca", 0.3452, 0.0172, 0.6406], ["Si", 0.8282, 0.4162, 0.8716], ["O", 0.2876, 0.1748, 0.6567], ["O", 0.0494, 0.543, 0.9609], ["Si", 0.2611, 0.9529, 0.8354], ["Ca", 0.9081, 0.7789, 0.8466], ["O", 0.6815, 0.8676, 0.9621], ["O", 0.4191, 0.5127, 0.865], ["O", 0.1507, 0.8222, 0.9654], ["Ca", 0.4469, 0.1674, 0.8822], ["Ca", 0.4816, 0.8476, 0.9292], ["Si", 0.4552, 0.2556, 0.7586], ["O", 0.116, 0.8028, 0.8357], ["O", 0.4063, 0.0837, 0.758], ["Ca", 0.6323, 0.1505, 0.7315], ["Ca", 0.6879, 0.5202, 0.6398], ["O", 0.6724, 0.0707, 0.6896], ["Ca", 0.6441, 0.5516, 0.8797], ["O", 0.0647, 0.8668, 0.7048], ["Ca", 0.1678, 0.0105, 0.9373], ["O", 0.1892, 0.844, 0.6167], ["O", 0.6571, 0.3523, 0.8658], ["O", 0.3948, 0.9839, 0.6837], ["O", 0.8245, 0.99, 0.9171], ["O", 0.6343, 0.3133, 0.6197], ["O", 0.0302, 0.0014, 0.613], ["O", 0.1431, 0.9556, 0.7803], ["O", 0.5068, 0.8422, 0.6588], ["O", 0.1308, 0.6327, 0.6758], ["Ca", 0.2921, 0.6244, 0.7709], ["Si", 0.2851, 0.949, 0.7757], ["O", 0.501, 0.9757, 0.6149], ["O", 0.491, 0.0993, 0.9202], ["O", 0.7481, 0.0739, 0.7566], ["O", 0.589, 0.4396, 0.919], ["Si", 0.8301, 0.9949, 0.9504], ["Ca", 0.6801, 0.3977, 0.818], ["O", 0.2637, 0.1669, 0.9046], ["Ca", 0.3416, 0.3803, 0.9298], ["Ca", 0.6259, 0.8112, 0.7365], ["O", 0.6106, 0.3381, 0.7719], ["O", 0.5157, 0.4632, 0.8212], ["O", 0.8754, 0.3715, 0.8422], ["Ca", 0.7304, 0.4836, 0.734], ["O", 0.3616, 0.1491, 0.9631], ["Ca", 0.9636, 0.3337, 0.7638], ["O", 0.4854, 0.6057, 0.7539], ["O", 0.842, 0.7012, 0.6713], ["O", 0.6663, 0.988, 0.8107], ["Ca", 0.0614, 0.1674, 0.6419], ["Ca", 0.2304, 0.7865, 0.71], ["O", 0.2496, 0.8065, 0.7602], ["Ca", 0.1122, 0.4806, 0.8315], ["Si", 0.7901, 0.9376, 0.8842], ["Ca", 0.9083, 0.108, 0.702], ["Si", 0.1782, 0.7004, 0.9523], ["O", 0.5053, 0.4711, 0.9653], ["Ca", 0.8326, 0.8601, 0.6327], ["O", 0.6308, 0.3118, 0.9617], ["Ca", 0.0226, 0.692, 0.6425], ["O", 0.3588, 0.6923, 0.6156], ["O", 0.2122, 0.7466, 0.9208], ["Ca", 0.811, 0.2651, 0.6422], ["Si", 0.5002, 0.8339, 0.6254], ["O", 0.83, 0.3536, 0.7284], ["Ca", 0.0036, 0.6812, 0.7898], ["Ca", 0.3732, 0.3087, 0.6223], ["Ca", 0.9674, 0.8994, 0.7489], ["Si", 0.3899, 0.4856, 0.8305], ["Ca", 0.0076, 0.3494, 0.9306], ["O", 0.4719, 0.2958, 0.7256], ["O", 0.8107, 0.6246, 0.8159], ["O", 0.8947, 0.588, 0.874], ["Si", 0.9197, 0.843, 0.6902], ["O", 0.6579, 0.9518, 0.8736], ["O", 0.5215, 0.0273, 0.9664], ["O", 0.2655, 0.6329, 0.866], ["O", 0.106, 0.1571, 0.7252], ["Si", 0.5015, 0.1462, 0.9511], ["O", 0.9837, 0.4875, 0.6191], ["Ca", 0.3063, 0.3891, 0.7352], ["O", 0.4685, 0.8418, 0.7134], ["O", 0.9289, 0.0478, 0.8663], ["Si", 0.6357, 0.4667, 0.9503], ["O", 0.3238, 0.7141, 0.9648], ["O", 0.8586, 0.1421, 0.6164], ["O", 0.235, 0.0841, 0.839], ["O", 0.3491, 0.9575, 0.8071], ["O", 0.2278, 0.352, 0.8297], ["O", 0.9966, 0.2963, 0.6699], ["O", 0.8456, 0.6788, 0.6145], ["O", 0.168, 0.3275, 0.959], ["Si", 0.5157, 0.9376, 0.6859], ["Si", 0.3206, 0.5521, 0.8859], ["Ca", 0.1737, 0.5117, 0.6418], ["O", 0.5262, 0.522, 0.6161], ["Ca", 0.6574, 0.6367, 0.7862], ["O", 0.1591, 0.4684, 0.7384], ["O", 0.6363, 0.8319, 0.6133], ["O", 0.9651, 0.9816, 0.9614], ["O", 0.8502, 0.1458, 0.961], ["O", 0.7681, 0.7833, 0.8803], ["Ca", 0.138, 0.7224, 0.8789], ["Ca", 0.1611, 0.1613, 0.8002], ["Ca", 0.0253, 0.4469, 0.7027], ["O", 0.9325, 0.1466, 0.7978], ["O", 0.8172, 0.8538, 0.7132], ["O", 0.2007, 0.3524, 0.6153], ["O", 0.1918, 0.4016, 0.8964], ["O", 0.3566, 0.948, 0.8605], ["O", 0.7807, 0.5921, 0.962], ["Ca", 0.4811, 0.841, 0.8403], ["O", 0.4228, 0.6349, 0.9109], ["O", 0.3892, 0.6197, 0.8165], ["Si", 0.7794, 0.0192, 0.786], ["O", 0.07, 0.5201, 0.7911], ["Ca", 0.2474, 0.1072, 0.7001], ["Ca", 0.8129, 0.1384, 0.8427], ["Ca", 0.1608, 0.2056, 0.8701], ["O", 0.8519, 0.6676, 0.7576], ["O", 0.7822, 0.8776, 0.7777], ["O", 0.8752, 0.3548, 0.8966], ["O", 0.9549, 0.9781, 0.6707]]}, "structure_after_r2scan": {"lattice_angstrom": [[9.567, 5.524, 0.0], [-9.567, 5.524, 0.0], [0.0, 0.0, 48.582]], "sites_fractional": [["Ga", 0.9939, 0.497, 0.5811], ["Ga", 0.1652, 0.8326, 0.5796], ["Ga", 0.0042, 0.9995, 0.5769], ["Ga", 0.169, 0.341, 0.578], ["Ga", 0.3329, 0.6695, 0.5774], ["Ga", 0.332, 0.1659, 0.5663], ["Ga", 0.5091, 0.517, 0.5783], ["Ga", 0.6656, 0.8366, 0.5752], ["Ga", 0.505, 0.0023, 0.5768], ["Ga", 0.6637, 0.3309, 0.5816], ["Ga", 0.8381, 0.6698, 0.5772], ["Ga", 0.8396, 0.1636, 0.5802], ["N", 0.1632, 0.664, 0.5656], ["N", 0.3358, 0.9995, 0.5641], ["N", 0.1674, 0.1724, 0.5631], ["N", 0.3382, 0.5063, 0.5643], ["N", 0.4981, 0.8348, 0.5629], ["N", 0.5005, 0.3379, 0.5653], ["N", 0.6727, 0.6735, 0.5634], ["N", 0.8356, 0.9994, 0.5637], ["N", 0.6713, 0.1696, 0.5659], ["N", 0.8285, 0.496, 0.5656], ["N", 0.0049, 0.8338, 0.5632], ["N", 0.0004, 0.3351, 0.5653], ["Ga", 0.1651, 0.6651, 0.5253], ["Ga", 0.3332, 0.9957, 0.5232], ["Ga", 0.1631, 0.1676, 0.5229], ["Ga", 0.334, 0.501, 0.5245], ["Ga", 0.4994, 0.8328, 0.5235], ["Ga", 0.5048, 0.3382, 0.5239], ["Ga", 0.6682, 0.668, 0.5239], ["Ga", 0.8335, 0.0006, 0.5242], ["Ga", 0.6687, 0.1682, 0.5253], ["Ga", 0.8335, 0.4993, 0.5254], ["Ga", 0.0005, 0.8329, 0.5241], ["Ga", 0.9993, 0.3341, 0.5252], ["N", 0.0, 0.5, 0.5109], ["N", 0.1667, 0.8333, 0.5109], ["N", 0.0, 0.0, 0.5109], ["N", 0.1667, 0.3333, 0.5109], ["N", 0.3333, 0.6667, 0.5109], ["N", 0.3333, 0.1667, 0.5109], ["N", 0.5, 0.5, 0.5109], ["N", 0.6667, 0.8333, 0.5109], ["N", 0.5, 0.0, 0.5109], ["N", 0.6667, 0.3333, 0.5109], ["N", 0.8333, 0.6667, 0.5109], ["N", 0.8333, 0.1667, 0.5109], ["Ga", 0.0, 0.5, 0.4706], ["Ga", 0.1667, 0.8333, 0.4706], ["Ga", 0.0, 0.0, 0.4706], ["Ga", 0.1667, 0.3333, 0.4706], ["Ga", 0.3333, 0.6667, 0.4706], ["Ga", 0.3333, 0.1667, 0.4706], ["Ga", 0.5, 0.5, 0.4706], ["Ga", 0.6667, 0.8333, 0.4706], ["Ga", 0.5, 0.0, 0.4706], ["Ga", 0.6667, 0.3333, 0.4706], ["Ga", 0.8333, 0.6667, 0.4706], ["Ga", 0.8333, 0.1667, 0.4706], ["N", 0.1667, 0.6667, 0.4574], ["N", 0.3333, 1.0, 0.4574], ["N", 0.1667, 0.1667, 0.4574], ["N", 0.3333, 0.5, 0.4574], ["N", 0.5, 0.8333, 0.4574], ["N", 0.5, 0.3333, 0.4574], ["N", 0.6667, 0.6667, 0.4574], ["N", 0.8333, 1.0, 0.4574], ["N", 0.6667, 0.1667, 0.4574], ["N", 0.8333, 0.5, 0.4574], ["N", 0.0, 0.8333, 0.4574], ["N", 1.0, 0.3333, 0.4574], ["Ga", 0.1667, 0.6667, 0.4172], ["Ga", 0.3333, 1.0, 0.4172], ["Ga", 0.1667, 0.1667, 0.4172], ["Ga", 0.3333, 0.5, 0.4172], ["Ga", 0.5, 0.8333, 0.4172], ["Ga", 0.5, 0.3333, 0.4172], ["Ga", 0.6667, 0.6667, 0.4172], ["Ga", 0.8333, 1.0, 0.4172], ["Ga", 0.6667, 0.1667, 0.4172], ["Ga", 0.8333, 0.5, 0.4172], ["Ga", 0.0, 0.8333, 0.4172], ["Ga", 1.0, 0.3333, 0.4172], ["N", 0.0, 0.5, 0.404], ["N", 0.1667, 0.8333, 0.404], ["N", 0.0, 0.0, 0.404], ["N", 0.1667, 0.3333, 0.404], ["N", 0.3333, 0.6667, 0.404], ["N", 0.3333, 0.1667, 0.404], ["N", 0.5, 0.5, 0.404], ["N", 0.6667, 0.8333, 0.404], ["N", 0.5, 0.0, 0.404], ["N", 0.6667, 0.3333, 0.404], ["N", 0.8333, 0.6667, 0.404], ["N", 0.8333, 0.1667, 0.404], ["Ga", 0.0, 0.5, 0.3637], ["Ga", 0.1667, 0.8333, 0.3637], ["Ga", 0.0, 0.0, 0.3637], ["Ga", 0.1667, 0.3333, 0.3637], ["Ga", 0.3333, 0.6667, 0.3637], ["Ga", 0.3333, 0.1667, 0.3637], ["Ga", 0.5, 0.5, 0.3637], ["Ga", 0.6667, 0.8333, 0.3637], ["Ga", 0.5, 0.0, 0.3637], ["Ga", 0.6667, 0.3333, 0.3637], ["Ga", 0.8333, 0.6667, 0.3637], ["Ga", 0.8333, 0.1667, 0.3637], ["N", 0.1667, 0.6667, 0.3505], ["N", 0.3333, 1.0, 0.3505], ["N", 0.1667, 0.1667, 0.3505], ["N", 0.3333, 0.5, 0.3505], ["N", 0.5, 0.8333, 0.3505], ["N", 0.5, 0.3333, 0.3505], ["N", 0.6667, 0.6667, 0.3505], ["N", 0.8333, 1.0, 0.3505], ["N", 0.6667, 0.1667, 0.3505], ["N", 0.8333, 0.5, 0.3505], ["N", 0.0, 0.8333, 0.3505], ["N", 1.0, 0.3333, 0.3505], ["H", 0.3333, 1.0, 0.3295], ["H", 0.1667, 0.1667, 0.3295], ["H", 0.3333, 0.5, 0.3295], ["H", 0.5, 0.8333, 0.3295], ["H", 0.6667, 0.6667, 0.3295], ["H", 0.6667, 0.1667, 0.3295], ["H", 0.8333, 0.5, 0.3295], ["H", 0.0, 0.8333, 0.3295], ["H", 1.0, 0.3333, 0.3295], ["Ga", 0.005, 0.5035, 0.9989], ["Ga", 0.1633, 0.8327, 0.0029], ["Ga", 0.9953, 0.9966, 0.9999], ["Ga", 0.1658, 0.332, 0.9957], ["Ga", 0.3318, 0.6688, 0.0009], ["Ga", 0.3352, 0.1649, 0.001], ["Ga", 0.4971, 0.4979, 0.0019], ["Ga", 0.6664, 0.8341, 0.9998], ["Ga", 0.4998, 0.9974, 0.0029], ["Ga", 0.6653, 0.3295, 0.0019], ["Ga", 0.8256, 0.6574, 0.9977], ["Ga", 0.8351, 0.1654, 0.9993], ["N", 0.165, 0.6662, 0.0148], ["N", 0.332, 0.998, 0.0147], ["N", 0.1659, 0.164, 0.0117], ["N", 0.33, 0.4993, 0.0124], ["N", 0.5011, 0.8316, 0.0139], ["N", 0.5, 0.3308, 0.0146], ["N", 0.666, 0.6671, 0.0127], ["N", 0.8328, 0.9999, 0.0138], ["N", 0.6707, 0.167, 0.0137], ["N", 0.8345, 0.4968, 0.0124], ["N", 0.9908, 0.8274, 0.0125], ["N", 0.0008, 0.3342, 0.0116], ["Ga", 0.1662, 0.666, 0.0541], ["Ga", 0.3331, 0.0, 0.0543], ["Ga", 0.1664, 0.1669, 0.0525], ["Ga", 0.3318, 0.4993, 0.0528], ["Ga", 0.5004, 0.8325, 0.0538], ["Ga", 0.4999, 0.3328, 0.0542], ["Ga", 0.6674, 0.6674, 0.0531], ["Ga", 0.8332, 0.0002, 0.0535], ["Ga", 0.6684, 0.1673, 0.0538], ["Ga", 0.8345, 0.5003, 0.053], ["Ga", 0.9976, 0.8323, 0.0531], ["Ga", 0.0006, 0.3338, 0.0523], ["N", 0.0, 0.5, 0.0666], ["N", 0.1667, 0.8333, 0.0666], ["N", 0.0, 0.0, 0.0666], ["N", 0.1667, 0.3333, 0.0666], ["N", 0.3333, 0.6667, 0.0666], ["N", 0.3333, 0.1667, 0.0666], ["N", 0.5, 0.5, 0.0666], ["N", 0.6667, 0.8333, 0.0666], ["N", 0.5, 0.0, 0.0666], ["N", 0.6667, 0.3333, 0.0666], ["N", 0.8333, 0.6667, 0.0666], ["N", 0.8333, 0.1667, 0.0666], ["Ga", 0.0, 0.5, 0.1069], ["Ga", 0.1667, 0.8333, 0.1069], ["Ga", 0.0, 0.0, 0.1069], ["Ga", 0.1667, 0.3333, 0.1069], ["Ga", 0.3333, 0.6667, 0.1069], ["Ga", 0.3333, 0.1667, 0.1069], ["Ga", 0.5, 0.5, 0.1069], ["Ga", 0.6667, 0.8333, 0.1069], ["Ga", 0.5, 0.0, 0.1069], ["Ga", 0.6667, 0.3333, 0.1069], ["Ga", 0.8333, 0.6667, 0.1069], ["Ga", 0.8333, 0.1667, 0.1069], ["N", 0.1667, 0.6667, 0.1201], ["N", 0.3333, 1.0, 0.1201], ["N", 0.1667, 0.1667, 0.1201], ["N", 0.3333, 0.5, 0.1201], ["N", 0.5, 0.8333, 0.1201], ["N", 0.5, 0.3333, 0.1201], ["N", 0.6667, 0.6667, 0.1201], ["N", 0.8333, 1.0, 0.1201], ["N", 0.6667, 0.1667, 0.1201], ["N", 0.8333, 0.5, 0.1201], ["N", 0.0, 0.8333, 0.1201], ["N", 1.0, 0.3333, 0.1201], ["Ga", 0.1667, 0.6667, 0.1604], ["Ga", 0.3333, 1.0, 0.1604], ["Ga", 0.1667, 0.1667, 0.1604], ["Ga", 0.3333, 0.5, 0.1604], ["Ga", 0.5, 0.8333, 0.1604], ["Ga", 0.5, 0.3333, 0.1604], ["Ga", 0.6667, 0.6667, 0.1604], ["Ga", 0.8333, 1.0, 0.1604], ["Ga", 0.6667, 0.1667, 0.1604], ["Ga", 0.8333, 0.5, 0.1604], ["Ga", 0.0, 0.8333, 0.1604], ["Ga", 1.0, 0.3333, 0.1604], ["N", 0.0, 0.5, 0.1736], ["N", 0.1667, 0.8333, 0.1736], ["N", 0.0, 0.0, 0.1736], ["N", 0.1667, 0.3333, 0.1736], ["N", 0.3333, 0.6667, 0.1736], ["N", 0.3333, 0.1667, 0.1736], ["N", 0.5, 0.5, 0.1736], ["N", 0.6667, 0.8333, 0.1736], ["N", 0.5, 0.0, 0.1736], ["N", 0.6667, 0.3333, 0.1736], ["N", 0.8333, 0.6667, 0.1736], ["N", 0.8333, 0.1667, 0.1736], ["Ga", 0.0, 0.5, 0.2138], ["Ga", 0.1667, 0.8333, 0.2138], ["Ga", 0.0, 0.0, 0.2138], ["Ga", 0.1667, 0.3333, 0.2138], ["Ga", 0.3333, 0.6667, 0.2138], ["Ga", 0.3333, 0.1667, 0.2138], ["Ga", 0.5, 0.5, 0.2138], ["Ga", 0.6667, 0.8333, 0.2138], ["Ga", 0.5, 0.0, 0.2138], ["Ga", 0.6667, 0.3333, 0.2138], ["Ga", 0.8333, 0.6667, 0.2138], ["Ga", 0.8333, 0.1667, 0.2138], ["N", 0.1667, 0.6667, 0.227], ["N", 0.3333, 1.0, 0.227], ["N", 0.1667, 0.1667, 0.227], ["N", 0.3333, 0.5, 0.227], ["N", 0.5, 0.8333, 0.227], ["N", 0.5, 0.3333, 0.227], ["N", 0.6667, 0.6667, 0.227], ["N", 0.8333, 1.0, 0.227], ["N", 0.6667, 0.1667, 0.227], ["N", 0.8333, 0.5, 0.227], ["N", 0.0, 0.8333, 0.227], ["N", 1.0, 0.3333, 0.227], ["H", 0.3333, 1.0, 0.248], ["H", 0.1667, 0.1667, 0.248], ["H", 0.3333, 0.5, 0.248], ["H", 0.5, 0.8333, 0.248], ["H", 0.6667, 0.6667, 0.248], ["H", 0.6667, 0.1667, 0.248], ["H", 0.8333, 0.5, 0.248], ["H", 0.0, 0.8333, 0.248], ["H", 1.0, 0.3333, 0.248], ["O", 0.3333, 0.278, 0.7726], ["Ca", 0.3424, 0.0247, 0.6389], ["Si", 0.8235, 0.415, 0.8713], ["O", 0.2831, 0.1793, 0.6561], ["O", 0.0468, 0.5417, 0.9607], ["Si", 0.2604, 0.9561, 0.8351], ["Ca", 0.9042, 0.779, 0.847], ["O", 0.6814, 0.8671, 0.9618], ["O", 0.4137, 0.5118, 0.8647], ["O", 0.1493, 0.8209, 0.9651], ["Ca", 0.4428, 0.1686, 0.8817], ["Ca", 0.4776, 0.8453, 0.9286], ["Si", 0.4507, 0.2558, 0.7583], ["O", 0.1129, 0.8087, 0.8358], ["O", 0.4011, 0.0839, 0.7574], ["Ca", 0.6269, 0.1489, 0.7311], ["Ca", 0.6894, 0.5205, 0.6398], ["O", 0.6727, 0.0955, 0.6845], ["Ca", 0.6388, 0.5504, 0.8795], ["O", 0.0629, 0.8698, 0.7046], ["Ca", 0.1646, 0.0062, 0.9362], ["O", 0.1875, 0.8462, 0.6162], ["O", 0.6529, 0.3534, 0.8657], ["O", 0.3893, 0.9874, 0.6812], ["O", 0.8255, 0.9937, 0.9169], ["O", 0.6288, 0.3116, 0.6193], ["O", 0.0279, 0.0037, 0.613], ["O", 0.1389, 0.9556, 0.78], ["O", 0.5088, 0.8463, 0.6593], ["O", 0.1328, 0.6371, 0.676], ["Ca", 0.2869, 0.6257, 0.7711], ["Si", 0.2808, 0.9489, 0.7751], ["O", 0.4992, 0.9765, 0.615], ["O", 0.4822, 0.0964, 0.9199], ["O", 0.7507, 0.0821, 0.7564], ["O", 0.5845, 0.4377, 0.9188], ["Si", 0.8296, 0.9954, 0.9502], ["Ca", 0.6751, 0.3991, 0.8178], ["O", 0.2581, 0.1664, 0.9044], ["Ca", 0.3374, 0.3794, 0.9296], ["Ca", 0.6229, 0.8143, 0.7365], ["O", 0.6064, 0.3375, 0.7716], ["O", 0.5097, 0.4631, 0.8205], ["O", 0.8684, 0.3693, 0.8417], ["Ca", 0.7238, 0.4845, 0.7338], ["O", 0.3567, 0.1474, 0.9629], ["Ca", 0.9556, 0.3372, 0.7641], ["O", 0.478, 0.6082, 0.753], ["O", 0.8408, 0.7047, 0.6711], ["O", 0.6623, 0.9915, 0.8102], ["Ca", 0.0595, 0.1701, 0.6419], ["Ca", 0.2336, 0.7965, 0.7093], ["O", 0.246, 0.8074, 0.7592], ["Ca", 0.1046, 0.4806, 0.8314], ["Si", 0.7884, 0.9364, 0.8843], ["Ca", 0.9103, 0.1146, 0.7019], ["Si", 0.1762, 0.6986, 0.952], ["O", 0.502, 0.4707, 0.965], ["Ca", 0.8311, 0.8605, 0.633], ["O", 0.626, 0.3104, 0.9614], ["Ca", 0.024, 0.6959, 0.6427], ["O", 0.3577, 0.6934, 0.616], ["O", 0.21, 0.744, 0.9205], ["Ca", 0.7981, 0.2533, 0.6441], ["Si", 0.499, 0.8352, 0.6258], ["O", 0.8246, 0.356, 0.7277], ["Ca", 0.9965, 0.684, 0.7897], ["Ca", 0.3713, 0.3131, 0.622], ["Ca", 0.963, 0.9018, 0.7488], ["Si", 0.3852, 0.4867, 0.8302], ["Ca", 0.0028, 0.347, 0.9298], ["O", 0.467, 0.2977, 0.7255], ["O", 0.8043, 0.6277, 0.816], ["O", 0.8927, 0.5869, 0.8735], ["Si", 0.9177, 0.8463, 0.6901], ["O", 0.6556, 0.9484, 0.8734], ["O", 0.5184, 0.027, 0.966], ["O", 0.2595, 0.6311, 0.8659], ["O", 0.1052, 0.1598, 0.7243], ["Si", 0.4964, 0.1449, 0.9507], ["O", 0.983, 0.4924, 0.619], ["Ca", 0.2981, 0.3873, 0.7356], ["O", 0.4884, 0.8798, 0.7138], ["O", 0.9257, 0.0436, 0.8657], ["Si", 0.6321, 0.4659, 0.95], ["O", 0.3216, 0.7122, 0.9645], ["O", 0.8562, 0.1439, 0.6165], ["O", 0.2399, 0.0909, 0.8387], ["O", 0.3445, 0.9561, 0.8065], ["O", 0.2226, 0.3545, 0.8291], ["O", 0.9963, 0.3013, 0.6698], ["O", 0.8457, 0.6805, 0.6144], ["O", 0.1653, 0.3294, 0.9589], ["Si", 0.5194, 0.9552, 0.684], ["Si", 0.3151, 0.5505, 0.8857], ["Ca", 0.168, 0.5104, 0.6421], ["O", 0.5292, 0.5247, 0.6157], ["Ca", 0.6507, 0.6389, 0.786], ["O", 0.152, 0.4673, 0.7389], ["O", 0.6351, 0.8341, 0.6134], ["O", 0.9649, 0.9822, 0.9612], ["O", 0.8485, 0.1454, 0.961], ["O", 0.7674, 0.7821, 0.8815], ["Ca", 0.1357, 0.7246, 0.8786], ["Ca", 0.1572, 0.1615, 0.8005], ["Ca", 0.0229, 0.4522, 0.7028], ["O", 0.9296, 0.1472, 0.7981], ["O", 0.8149, 0.8585, 0.7129], ["O", 0.1981, 0.3548, 0.615], ["O", 0.1869, 0.3995, 0.8962], ["O", 0.3563, 0.9497, 0.86], ["O", 0.7775, 0.5912, 0.9617], ["Ca", 0.4782, 0.8426, 0.8397], ["O", 0.4177, 0.6329, 0.9107], ["O", 0.3881, 0.623, 0.8163], ["Si", 0.7768, 0.0228, 0.7858], ["O", 0.0651, 0.5246, 0.7912], ["Ca", 0.2463, 0.1108, 0.6996], ["Ca", 0.808, 0.1369, 0.8427], ["Ca", 0.1573, 0.2057, 0.8696], ["O", 0.8451, 0.6687, 0.7572], ["O", 0.776, 0.8799, 0.777], ["O", 0.8691, 0.3508, 0.896], ["O", 0.9533, 0.9812, 0.6705]]}, "definitions": "The barrier for holes is the channel's valence edge less the insulator's, and that for electrons is the insulator's conduction edge less the channel's. By our own rule, the glass's valence edge passes over one filled level for every 20 anions, which in oxides usually puts it 0.2 to 0.7 eV under the highest, and with nitrogen can put it further. Its conduction edge passes over up to as many empty levels that are spread over fewer than ten atoms.", "run_times": ["r²SCAN and HSE06 on the channel's crystal (4 atoms): 11 s on 16 vCPUs (Intel Xeon).", "melt, quench and vibrations of the glass with PET-MAD, 6 runs (115 atoms): 1,193 to 2,113 s each on 4 vCPUs (Intel Xeon).", "r²SCAN relaxation of the glass in the DFT code, 6 runs (115 atoms): 186 to 749 s each on 16 vCPUs (AMD EPYC).", "levels of the glass in the DFT code, once with HSE06 and twice with dielectric-dependent PBE0, 6 runs (115 atoms): 310 to 515 s each on 16 vCPUs (AMD EPYC).", "melt and quench of the insulator on the channel with PET-MAD, 10 runs (292 atoms): 948 to 1,615 s each on 16 vCPUs (AMD EPYC, Intel Xeon).", "r²SCAN relaxation of the stack in the DFT code, 10 runs (382 atoms): 313 to 1,161 s each on 16 vCPUs (Intel Xeon)."]}